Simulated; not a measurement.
{"formula": "Rb2KTiOF5", "space_group": "I4mm", "property": "relaxed structure and formation energy", "method": {"name": "r²SCAN", "program": "dft", "known_error": "On oxides and halides in our tests, it missed measured formation enthalpies by 0.07 eV per atom and volumes by 1% on average. Its competing phases and elements may have used any of our builds. Put on one zero, their energies agreed within 0.13 meV per atom in nine of ten, but about one magnetic run in fifty ended in another state."}, "notes": ["A learned potential took the relaxation's first steps, and DFT finished it. No distortion of lower symmetry was looked for, except any that an order of spins or orbitals brings, so the crystal may be unstable against one.", "The hull is built from a list of measured and predicted phases of these elements, in the same method. Most of those were relaxed by a learned potential and then loosely by DFT, which in a few left the potential's cell as it was.", "In our tests the cohesive energies of 22 transition metals missed by 0.4 eV per atom on average, and a compound carries its elements' errors in proportion.", "A label such as F1 counts that element's sites, in the structure's order.", "In a wide-gap oxide of Ti, V, Nb, Ta, Mo or W, the gap in r²SCAN is typically 0 to 15% below the measured edge of absorption, by our tests."], "structure": {"cell": {"a": 6.26, "c": 8.93}, "sites": [["Rb", "4b", 0, 0.5, 0], ["K", "2a", 0, 0, 0.2435], ["Ti", "2a", 0, 0, 0.7596], ["O", "2a", 0, 0, 0.9499], ["F", "2a", 0, 0, 0.5243], ["F", "8c", 0.2169, 0.2169, 0.7342]], "relaxed_in": "r²SCAN", "before_relaxation": {"source": "a calculated one from the Open Quantum Materials Database", "space_group": "I4mm", "cell": {"a": 6.157, "c": 8.77}, "sites": [["Rb", "4b", 0, 0.5, 0], ["K", "2a", 0, 0, 0.2438], ["Ti", "2a", 0, 0, 0.7578], ["O", "2a", 0, 0, 0.9563], ["F", "2a", 0, 0, 0.5217], ["F", "8c", 0.221, 0.221, 0.7339]]}}, "values": {"formation_energy_eV_per_atom": -3.285, "energy_above_hull_meV_per_atom": 0, "cohesive_energy_eV_per_atom": 4.71, "band_gap_eV": 4.67, "gap_is_direct": true, "least_direct_gap_eV": 4.67, "density_g_per_cm3": 3.5, "volume_Å3_per_atom": 17.5, "magnetic_order": "none", "dimensions_of_bonding": 3, "is_polar": true, "nearest_neighbours_Å": {"Ti–O": 1.7, "Ti–F": 1.93, "K–F": 2.51, "Rb–F": 3.06}, "neighbours": {"Rb": "10 F (4 at 3.06, 2 at 3.14 and 4 at 3.26 Å) and 2 O at 3.16 Å [RbF₁₀O₂ cuboctahedron]", "K": "5 F at 2.51 Å and 1 O at 2.62 Å [KF₅O octahedron]", "Ti": "1 O at 1.70 Å and 5 F (4 at 1.93 and 1 at 2.10 Å) [TiOF₅ octahedron, uneven bonds, angles 83 to 97°]", "O": "1 Ti at 1.70 Å, 1 K at 2.62 Å and 4 Rb at 3.16 Å", "F1": "1 Ti at 2.10 Å, 1 K at 2.51 Å and 4 Rb at 3.14 Å", "F2": "1 Ti at 1.93 Å, 1 K at 2.51 Å and 4 Rb (2 at 3.06 and 2 at 3.26 Å)"}, "shortest_distances_of_other_pairs_Å": {"Rb–Ti": 3.8, "Rb–K": 3.81}, "lowest_mixture_of_other_formulas": [{"formula": "Rb3TiOF5", "space_group": "I4mm", "share_of_atoms": 0.5, "formation_energy_eV_per_atom": -3.246, "structure_is_from": "OQMD"}, {"formula": "K2TiOF4", "space_group": "Pbcn", "share_of_atoms": 0.4, "formation_energy_eV_per_atom": -3.39, "structure_is_from": "the Materials Project"}, {"formula": "RbF", "space_group": "Fm-3m", "share_of_atoms": 0.1, "formation_energy_eV_per_atom": -2.87, "structure_is_from": "the Materials Project"}], "energy_above_that_mixture_meV_per_atom": -19}, "notes_on_the_results": {"notes": ["The formation energy is relative to bcc Rb, bcc K, ω-Ti (lower in r²SCAN than its usual form), O₂ molecules and F₂ molecules.", "Another structure of this formula, one from our own calculations in space group I4, lies 4 meV per atom below the crystal, which counts as a tie, and has nearly the same volume.", "No moments survive from a start with parallel spins.", "The band gap is direct, at Γ. The conduction bands are as low at the zone-boundary point k = (0, 0, 1), to within 0.01 eV. Here k is in the reciprocal axes of the conventional cell."]}, "run_times": {"relaxation_and_ground_state": ["The learned potential PET-MAD, first guess at the structure, which DFT may not use (10 atoms): 14 s on 4 vCPUs (AMD EPYC).", "r²SCAN single point, 2 runs (10 atoms): 6 s (75 k-points, spin-polarised) and 11 s (6×6×6 k-mesh) on 4 vCPUs (AMD EPYC).", "r²SCAN relaxation (10 atoms, 75 k-points, 5 steps): 11 s on 4 vCPUs (Intel Xeon).", "r²SCAN single point with band energies, 2 runs (10 atoms, 75 k-points): 6 s (bands at 12 k-points) and 20 s (bands at 59 k-points) on 4 vCPUs (AMD EPYC).", "Together these used 4.5 vCPU-minutes."]}}